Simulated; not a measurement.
{"formula": "RbNaThCl6", "space_group": "P-31c", "property": "refractive index and optical absorption", "method": {"name": "r²SCAN+rVV10 by independent particles, moved to HSE06's gap, without excitons, local fields, phonons or spin–orbit coupling", "program": "dft", "known_error": "In our tests on 54 crystals with direct gaps over 1.2 eV, it missed the refractive index measured below the gap by 3% on average, while Abbe numbers were about a quarter too high, and absorption near the edge was often only half the measured."}, "notes": ["The onsets rest on HSE06's gap, which is too narrow in such halides, and leave out excitons, which lower a real edge and so take back part of that error. In our tests on five, that gap lay from 1.5 eV under the measured edge of absorption to 0.3 above it.", "Coordinates of k are in the reciprocal axes of the conventional cell.", "The remaining notes are on the crystal's structure and ground state.", "The gap of a halide in r²SCAN+rVV10 is typically 25 to 35% too narrow, by our tests."], "caution": "Some of these results are doubtful; see the notes after them.", "structure": {"cell": {"a": 7.158, "c": 13.543}, "sites": [["Rb", "2b", 0, 0, 0], ["Na", "2c", "1/3", "2/3", 0.25], ["Th", "2d", "2/3", "1/3", 0.25], ["Cl", "12i", 0.0091, 0.3764, 0.6363]], "relaxed_in": "r²SCAN+rVV10", "starting_structure": "a calculated one from the Alexandria database"}, "values": {"refractive_index_at_long_wavelengths": 1.6, "electronic_permittivity": 2.57, "refractive_index_at_589_nm": 1.62, "birefringence_at_long_wavelengths": 0.008, "birefringence_at_589_nm": 0.008, "abbe_number": 46, "onset_of_direct_absorption_at_1_per_μm_eV": 6.85, "onset_above_band_gap_eV": 0.05, "onset_of_direct_absorption_at_10_per_μm_eV": 7.0, "direct_absorption_at_589_nm_per_μm": 0, "efficiency_of_an_ideal_solar_cell_0.5_μm_thick_by_direct_absorption_percent": 0.0}, "ground_state": {"method": "r²SCAN+rVV10", "program": "dft", "energy_above_hull_meV_per_atom": 51, "magnetic_order": "none"}, "notes_on_the_results": {"notes": ["Every transition is moved up by 1.44 eV, which makes the least direct gap 6.83 eV, as in HSE06. The band gap in HSE06 is 6.81 eV, and without phonons nothing is absorbed between the two.", "The transition across r²SCAN+rVV10's least direct gap, at a point near k = (0.19, 0.19, 0.41), is forbidden or nearly so: its Kane energy 2|p|²/m is under 0.01 eV. The first transition at that point whose mean Kane energy is 1 eV or more lies 0.57 eV higher.", "Some polarisation reaches 1 per μm at 6.84 eV, and at 6.96 eV all of them do, a spread of 0.12 eV. By axis, it is first reached at 6.84 eV across c and 6.96 eV along c. In between, the strongest absorption falls back to 1.0 per μm, at 6.90 eV.", "Up to 14 eV, the mean ε₂, smoothed by 0.1 eV, has peaks of 2.1 at 7.3 eV, 4.6 at 8.1 eV, 2.8 at 9.0 eV and 3.3 at 10.4 eV.", "Spin–orbit coupling, which is left out, narrows the least direct gap by 0.10 eV, and may move the onsets by as much."]}, "run_times": {"this_property": ["HSE06 single point with band energies (18 atoms, 12 k-points, bands at 6 k-points): 40 s on 16 vCPUs (Intel Xeon).", "r²SCAN+rVV10 single point with independent-particle optics (18 atoms, 32 k-points, 199 bands, k·p interpolation between the k-points): 90 s on 4 vCPUs (Intel Xeon).", "r²SCAN+rVV10 single point with independent-particle optics (18 atoms, 32 k-points, 1 k-point for the optics, 80 empty bands): 50 s on 4 vCPUs (Intel Xeon).", "Together these used 20 vCPU-minutes."]}}